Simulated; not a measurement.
{"material": "amorphous Ti₈₈Zr₁₂ oxide", "nominal_atomic_percent": {"O": 66.67, "Ti": 29.33, "Zr": 4.0}, "how_its_cells_were_made": "The learned potential PET-MAD-S 1.6 cooled 6 melts of about 99 atoms (starting temperature 2800 to 3000 K) at 62 to 67 K/ps, with its pressure corrected to DFT's, to 45% of their starting temperature, and then to 300 K in a few ps. VASP, in r²SCAN+rVV10 without spin, then relaxed each glass's atoms and volume at 0 K. Springs kept the hot anions from pairing. So fast a quench leaves more disorder than a real glass has, and the composition may really crystallise or unmix.", "cells": 6, "density": {"method": "The volume that VASP's r²SCAN+rVV10 gave after the learned potential's quench.", "known_error": "It was 4% from the measured density (root mean square) in 45 oxide glasses and dense films.", "g_per_cm3": 4.1}, "thermal_conductivity": {"method": "Calculated by the harmonic theory of Allen and Feldman, in r²SCAN+rVV10 without spin, by our plane-wave PAW DFT code. That relaxed each cell's atoms again at its volume, to 0.003 eV/Å, and found its force constants by perturbation theory, at 500 eV and Γ. They were interpolated to 4×4×4 wavevectors, with the long-ranged forces of the Born charges. A mode's diffusivity sums its couplings to the others by the heat flux, and we gave that sum's delta function a Gaussian's standard deviation of 1.2 meV, which is four spacings of the lower half of the modes. The modes have Bose–Einstein statistics, and the structure is frozen at every temperature. Anharmonicity, the long free paths of sound waves, any electrons' heat and a film's interfaces are left out.", "known_error": "It usually reads low, and it failed its check on films. For about 55 bulk oxide glasses at room temperature, it gave a median 0.8 of the measured value, and 0.65 to 1.1 for eight in ten. About a quarter of those were measured as diffusivities, which we multiplied by our own heat capacities. For 19 oxide and nitride films the median was 0.8 too, but that range was 0.5 to 1.6, and it predicted the changes between one laboratory's films no better than assuming none. In–Zn and In–Ga–Zn oxides read 0.45 to 0.75, and no oxide of Hf or Zr could be checked. Other temperatures are nearly unchecked, and the cold values can be much lower still, as Si₃N₄'s was at 100 K.", "numerical_tests": "In tests on three to fourteen oxide cells each, other k-points, a higher cutoff or HSE06 moved the value at 300 K by under 2%. Twice the atoms moved Al₂O₃'s by 2%, and SiO₂'s by −1 ± 8%. VASP's force constants, with our own sum, agreed within 3% in two cells.", "cautions": ["Some of these results are doubtful; see the notes after them."], "at_300_k_w_per_m_k": 1.19, "its_standard_error_over_the_cells": 0.01, "by_cell_at_300_k_w_per_m_k": {"1": 1.21, "2": 1.17, "3": 1.15, "4": 1.2, "5": 1.23, "6": 1.21}, "thermal_diffusivity_at_300_k_mm2_per_s": 0.454, "by_temperature_w_per_m_k": {"100 K": 0.523, "150 K": 0.777, "200 K": 0.963, "250 K": 1.1, "300 K": 1.19, "400 K": 1.32, "500 K": 1.39, "600 K": 1.43}, "notes_on_the_results": {"cautions": ["In cell 6, some interpolated modes away from Γ are imaginary, and are left out."]}}, "minimum_thermal_conductivity": {"method": "Cahill and Pohl's formula, for comparison, with the speeds of sound from Voigt's averages of VASP's r²SCAN+rVV10 elastic constants. For those a learned potential proposed how the ions follow a strain.", "known_error": "For about 75 oxides and nitrides, the value at 300 K was a median 1.0 times the measured one, and 0.7 to 1.6 for eight in ten. Such cells' Young's moduli average about a fifth under the measured ones, so the speeds are probably a tenth low.", "longitudinal_and_transverse_speeds_km_per_s": [6.65, 3.53], "at_300_k_w_per_m_k": 1.2, "at_high_temperature_w_per_m_k": 1.5}, "thermodynamics": {"method": "Our harmonic sums over the same r²SCAN+rVV10 modes of our DFT code, at constant volume.", "known_error": "They weren't checked against measurements. They leave out anharmonicity, expansion, the glass transition and the configurational entropy.", "heat_capacity_j_per_g_k": {"100 K": 0.227, "150 K": 0.372, "200 K": 0.489, "250 K": 0.577, "300 K": 0.641, "400 K": 0.725, "500 K": 0.773, "600 K": 0.802}, "vibrational_entropy_at_300_k_j_per_k_and_mole_of_atoms": 17.1, "zero_point_energy_mev_per_atom": 74.1}, "vibrations": {"method": "Our sums over the same harmonic r²SCAN+rVV10 modes and Allen–Feldman diffusivities of our DFT code, with the cells pooled. A participation ratio is 1 where all atoms share a mode's energy equally.", "known_error": "They weren't checked against measurements. In four cells of various glasses, VASP's wavenumbers agreed within about 5 cm⁻¹ (root mean square). So small a cell describes the lowest band poorly, and overstates a localised mode's participation ratio.", "columns": ["per cent of the modes", "their mean diffusivity in mm²/s", "per cent of the conductivity at 300 K", "their mean participation ratio at Γ", "per cent of the infrared intensity at Γ, by the Born charges of every cell"], "by_wavenumber_per_cm": {"0 to 50": [0.7, 1.569, 3.4, 0.27, 0.1], "50 to 100": [3.9, 0.76, 9.0, 0.33, 0.6], "100 to 150": [7.0, 0.589, 12.1, 0.39, 1.7], "150 to 200": [8.6, 0.519, 12.7, 0.43, 3.7], "200 to 250": [9.0, 0.479, 11.9, 0.45, 6.1], "250 to 300": [8.7, 0.449, 10.2, 0.48, 8.9], "300 to 350": [8.3, 0.431, 8.9, 0.48, 10.5], "350 to 400": [8.2, 0.398, 7.6, 0.47, 10.2], "400 to 450": [7.8, 0.366, 6.2, 0.46, 10.7], "450 to 500": [7.3, 0.329, 4.8, 0.43, 11.7], "500 to 550": [6.4, 0.315, 3.7, 0.4, 9.2], "550 to 600": [5.7, 0.299, 2.8, 0.38, 8.0], "600 to 650": [4.8, 0.274, 2.0, 0.32, 6.2], "650 to 700": [2.7, 0.239, 0.9, 0.28, 3.5], "700 to 750": [2.5, 0.354, 1.0, 0.31, 2.0], "750 to 800": [2.8, 0.389, 1.2, 0.29, 2.4], "800 to 850": [2.6, 0.364, 0.9, 0.24, 2.1], "850 to 900": [1.8, 0.375, 0.6, 0.16, 1.5], "900 to 950": [1.0, 0.31, 0.2, 0.1, 0.7], "950 to 1000": [0.1, 0.197, 0.0, 0.05, 0.2]}}, "dielectric_response": {"method": "Perturbation theory in r²SCAN+rVV10 by our DFT code, on a shifted 2×2×2 mesh, with the ions' part from the harmonic modes at Γ. One soft mode can dominate that part in a cell, so these are medians over every cell.", "known_error": "These weren't themselves checked against measurements. In 356 oxide cells both constants were a median 2% above those of a method in VASP, whose static constant erred by about 25% against measured oxides. That one was 1.6 to 1.8 times too high for five of nine films with much La or Zr, and only 0.4 to 0.6 of the four highest measured constants, those of Nb₂O₅, SrTa₂O₆, LaLuO₃ and a bismuth borate.", "electronic_dielectric_constant": 5.53, "static_dielectric_constant": 31.4, "mean_born_charges_e": {"O": -2.68, "Ti": 5.32, "Zr": 5.67}}, "run_times": ["r²SCAN+rVV10 relaxation, perturbation theory with a field and Allen–Feldman sums in our DFT code, 6 runs (99 atoms): 473 to 530 s each on 16 vCPUs (AMD EPYC)."]}